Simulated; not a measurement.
{"formula": "MnTiO3", "space_group": "R-3", "property": "electronic permittivity and Born charges", "method": {"name": "HSE06 perturbation theory, with the ions held, on the structure from r²SCAN+U (U = 1.7 eV on Mn and 1.4 eV on Ti), in its magnetic order", "program": "dft", "known_error": "In our tests of HSE06 on 15 magnetic insulators, beside four in which it gave no value or didn't finish, the electronic permittivity was typically 6% from the measured one, and no crystal's mean error was much over 10%, except in two compounds of Eu, whose values were 20 and 51% too high."}, "notes": ["The indices and the reflectance, at normal incidence, hold well below the gap and above the vibrations, and the polarisability is by Clausius and Mossotti's relation. A single permittivity is a mean over directions, and the single index and the reflectance follow from the mean electronic permittivity. The principal indices are listed lowest first, and the birefringence is their spread.", "Tensors have x along a and y in the plane of a and b, and a Born tensor is that of the atom at its site's listed position, with a row for each direction of the field.", "The structure's stability wasn't tested in HSE06.", "The remaining notes are on the crystal's structure and ground state.", "In our tests on oxides of divalent Mn or Ni, the gap in r²SCAN with a U was mostly too narrow, by up to 1.8 eV.", "r²SCAN+U can choose the wrong magnetic order, or give one to a crystal that really has none."], "structure": {"cell": {"a": 5.143, "c": 14.29}, "sites": [["Mn", "6c", 0, 0, 0.1408], ["Ti", "6c", 0, 0, 0.3525], ["O", "18f", 0.015, 0.3775, 0.9227]], "relaxed_in": "r²SCAN+U (U = 1.7 eV on Mn and 1.4 eV on Ti)", "starting_structure": "a measured one from the Crystallography Open Database"}, "values": {"electronic_permittivity": 5.04, "refractive_index": 2.25, "principal_refractive_indices": [2.129, 2.302, 2.302], "birefringence": 0.173, "reflectance_below_the_gap": 0.147, "electronic_polarisability_Å3_per_formula_unit": 7.48, "electronic_permittivity_tensor": [[5.3, 0, 0], [0, 5.3, 0], [0, 0, 4.53]], "born_charges_e": [{"site": "Mn", "mean": 2.63, "tensor": [[2.53, 0.03, 0], [-0.03, 2.53, 0], [0, 0, 2.83]]}, {"site": "Ti", "mean": 5.01, "tensor": [[5.73, 0.03, 0], [-0.03, 5.73, 0], [0, 0, 3.58]]}, {"site": "O", "mean": -2.55, "tensor": [[-3.42, -0.59, 0.66], [-0.55, -2.09, -0.35], [0.56, -0.38, -2.14]]}]}, "measured": ["The measured refractive index is 2.48, for light of 589 nm polarised in the basal plane (quoted by Fleischer et al., U.S. Geological Survey Bulletin 1627, 1984).", "An index that is measured with visible or near-infrared light lies above its long-wavelength limit, and the more so the nearer the light is to the gap.", "Measured: refractive index 2.2 (trigonal, single crystal, at 589 nm, along c).", "Measured: refractive index 2.21 (pyrophanite, single crystal, at 589 nm, along c, relative to air).", "Measured: refractive index 2.47 (trigonal, single crystal, at 589 nm, in the basal plane).", "Measured: size of the birefringence 0.27 (pyrophanite, at 589 nm)."], "ground_state": {"method": "r²SCAN+U", "program": "dft", "energy_above_hull_meV_per_atom": 0, "magnetic_order": "antiferromagnetic"}, "run_times": {"this_property": ["HSE06 single point (10 atoms, 50 k-points, spin-polarised): 32 s on 16 vCPUs (AMD EPYC).", "HSE06 DFPT permittivity and Born charges with their ground state (10 atoms, 50 k-points, spin-polarised): 4.6 min on 16 vCPUs (Intel Xeon).", "Together these used 83 vCPU-minutes."]}}